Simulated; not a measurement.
{"formula": "C24H16Br4Cu2FeN8", "space_group": "P-1", "property": "spin–orbit splittings at the band edges", "method": {"name": "r²SCAN with spin–orbit coupling", "program": "dft", "known_error": "In our tests on 11 semiconductors with no atom heavier than tellurium, r²SCAN's split-off energies were typically 5% under the measured ones (in Carrier and Wei, arXiv:cond-mat/0403409), while its gaps are usually too narrow, and its spin splittings have had only one test against measurement (Sakano et al., arXiv:1205.3005)."}, "notes": ["The bands, and so the gap, were made self-consistent with spin–orbit coupling, with no atom moved.", "The crystal has an inversion, which with time reversal keeps every level twofold, so no band's spins are split.", "Coordinates of k are in the reciprocal axes of the conventional cell.", "The remaining notes are on the crystal's structure and ground state.", "r²SCAN+rVV10 puts Cu's and Ag's filled d levels too high, so such a compound's gap is typically 0.6 to 1.1 eV too narrow, and can close."], "caution": "The crystal's structure or ground state is in some doubt; see the notes after the results.", "values": {"r²SCAN_gap_without_the_coupling_eV": 1.85, "r²SCAN_gap_with_the_coupling_eV": 1.84, "valence_top_at": "near k = (0.33, −0.17, 0.17)", "conduction_bottom_at": "zone-boundary point k = (0, 0, 0.5)", "valence_spin_splitting_meV": 0, "valence_spin_splitting_coefficient_α_eV_Å": 0, "conduction_spin_splitting_meV": 0, "conduction_spin_splitting_coefficient_α_eV_Å": 0}, "structure": {"cell": {"a": 7.65, "b": 8.305, "c": 10.06, "alpha": 88.36, "beta": 90.59, "gamma": 89.23}, "sites": [["Cu", "2i", 0.506, 0.7118, 0.8185], ["Fe", "1a", 0, 0, 0], ["C", "2i", 0.0097, 0.4497, 0.7908], ["C", "2i", 0.0129, 0.674, 0.1161], ["C", "2i", 0.0558, 0.1331, 0.7315], ["C", "2i", 0.0624, 0.4133, 0.6636], ["C", "2i", 0.0834, 0.2523, 0.6348], ["C", "2i", 0.2979, 0.8102, 0.8727], ["C", "2i", 0.2814, 0.1857, 0.1477], ["C", "2i", 0.4133, 0.7259, 0.3775], ["C", "2i", 0.42, 0.5659, 0.3428], ["C", "2i", 0.458, 0.3634, 0.8585], ["C", "2i", 0.4674, 0.8462, 0.2897], ["C", "2i", 0.4683, 0.2009, 0.8319], ["N", "2i", 0.0118, 0.1699, 0.8561], ["N", "2i", 0.1835, 0.8831, 0.9193], ["N", "2i", 0.1674, 0.1152, 0.0991], ["N", "2i", 0.4854, 0.5212, 0.2261], ["H", "2i", 0.0131, 0.426, 0.183], ["H", "2i", 0.052, 0.6507, 0.0156], ["H", "2i", 0.0722, 0.0068, 0.7112], ["H", "2i", 0.0874, 0.508, 0.5904], ["H", "2i", 0.3727, 0.4711, 0.4087], ["H", "2i", 0.4012, 0.4039, 0.9504], ["H", "2i", 0.4235, 0.1125, 0.9045], ["H", "2i", 0.4607, 0.9721, 0.3146], ["Br", "2i", 0.1559, 0.1959, 0.4623], ["Br", "2i", 0.3349, 0.7746, 0.5504]], "relaxed_in": "r²SCAN+rVV10", "starting_structure": "a measured one from the Crystallography Open Database"}, "ground_state": {"method": "r²SCAN+rVV10", "program": "dft", "energy_above_hull_meV_per_atom": 339, "magnetic_order": "none"}, "notes_on_the_results": {"notes": ["Without the coupling, neither edge is a threefold level that lies clear of the other bands, so no split-off energy is given.", "The remaining notes are on the crystal's structure and ground state.", "Its volume ends 11% smaller and its cell's a ends 7% shorter than in the measured structure from which it began. The calculation leaves out thermal and zero-point expansion.", "An atom of Fe has a shortest bond of 1.90 Å, against 2.16 in the starting structure. So it may have ended in a lower spin state than the real crystal's, and then the structure, moments and gap aren't the real one's."]}, "run_times": {"this_property": ["r²SCAN single point, 2 runs (55 atoms): 10 s (16 k-points) and 26 s (64 k-points) on 16 vCPUs (AMD EPYC).", "r²SCAN single point with band energies, 2 runs (55 atoms, 16 k-points): 22 s (bands at 46 k-points) and 23 s (bands at 64 k-points) on 16 vCPUs (AMD EPYC).", "r²SCAN+SOC single point with band energies (55 atoms, 16 k-points, with a search for the band edges over many further k-points): 43 s on 16 vCPUs (AMD EPYC).", "Together these used 33 vCPU-minutes."]}}